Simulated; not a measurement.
{"formula": "AgBiGe2S6", "space_group": "C2/c", "property": "band gap", "method": {"name": "HSE06, without phonons or spin–orbit coupling, but for the values that name the coupling", "program": "dft", "known_error": "In our tests on 56 compounds of Tl, Pb or Bi, HSE06 without spin–orbit coupling missed the measured gap by 0.5 eV on average, and was usually too wide."}, "notes": ["The change that spin–orbit coupling makes to the gap is from HSE06 made self-consistent with it.", "In our tests on 16 gaps under 4 eV, HSE06 with the coupling was 0.2 eV narrower than measured on average, and it can be 1 eV narrower in an ionic crystal.", "Coordinates of k are in the reciprocal axes of the conventional cell."], "structure": {"cell": {"a": 12.737, "b": 11.858, "c": 6.529, "beta": 106.1}, "sites": [["Ag", "4e", 0, 0.1981, 0.25], ["Bi", "4e", 0, 0.6232, 0.25], ["Ge", "8f", 0.2024, 0.0771, 0.7621], ["S", "8f", 0.1178, 0.4195, 0.1737], ["S", "8f", 0.135, 0.0698, 0.046], ["S", "8f", 0.1361, 0.2366, 0.6006]], "relaxed_in": "r²SCAN", "starting_structure": "a calculated one from the Alexandria database"}, "values": {"band_gap_eV": 1.9, "gap_type": "indirect", "valence_top_at": "zone-boundary point k = (1, 0, 0)", "conduction_bottom_at": "zone-boundary point k = (0.5, 0.5, −0.5)", "least_direct_gap_eV": 1.94, "least_direct_gap_at": "zone-boundary point k = (1, 0, 0)", "band_gap_with_spin_orbit_eV": 1.61, "least_direct_gap_with_spin_orbit_eV": 1.68}, "ground_state": {"method": "r²SCAN", "program": "dft", "energy_above_hull_meV_per_atom": 53, "band_gap_eV": 1.38, "band_gap_with_spin_orbit_eV": 1.15, "magnetic_order": "none"}, "run_times": {"this_property": ["HSE06 single point with band energies (20 atoms, 36 k-points, bands at 6 k-points): 30 s on 32 vCPUs (AMD EPYC).", "HSE06 single point with band energies (20 atoms, 12 k-points, bands at 1 k-point): 15 s on 16 vCPUs (AMD EPYC).", "HSE06+SOC single point with band energies (20 atoms, 12 k-points, bands at 1 k-point): 69 s on 32 vCPUs (AMD EPYC).", "Together these used 57 vCPU-minutes."]}}